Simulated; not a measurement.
{"formula": "YCuO2", "space_group": "R-3m", "property": "large polarons", "method": {"name": "r²SCAN, by Fröhlich's model and Feynman's solution of it, from the band masses, the Born charges and the vibrations at Γ", "program": "dft", "known_error": "In our tests on six simple semiconductors and halides, the electrons' coupling lay within 20% of the value that follows from measurements in five (listed by Devreese, arXiv:cond-mat/0004497) and was half of it in CuCl (whose measured phonon we took from memory), and holes, edges of d or f bands and compounds of Pb, Bi or Po weren't tested."}, "notes": ["Masses are in electron masses, at the polar phonons' energy from each band edge, and α is the Fröhlich coupling. The model leaves out short-range forces, which can trap a carrier whatever its α.", "Here k is in the reciprocal vectors of the cell that is given.", "The remaining notes are on the crystal's structure and ground state.", "r²SCAN binds monovalent Cu in oxides too weakly against divalent Cu and the metal, by about 0.1 eV for each Cu atom in our test against measurement. So it makes Cu₂O unstable against CuO and Cu, though the real one is stable.", "r²SCAN puts Cu's and Ag's filled d levels too high, so such a compound's gap is typically 0.8 to 1.5 eV too narrow, and can close."], "values": {"electron_frohlich_coupling": 1.63, "electron_polaron_binding_meV": 92, "electron_polaron_mass_m_e": 0.98, "hole_frohlich_coupling": null, "hole_polaron_binding_meV": null, "hole_polaron_mass_m_e": null, "mean_longitudinal_polar_phonon_meV": 55}, "structure": {"cell": {"a": 3.533, "c": 17.001}, "sites": [["Y", "3a", 0, 0, 0], ["Cu", "3b", 0, 0, 0.5], ["O", "6c", 0, 0, 0.3936]], "relaxed_in": "r²SCAN", "starting_structure": "a calculated one from the Materials Project"}, "ground_state": {"method": "r²SCAN", "program": "dft", "energy_above_hull_meV_per_atom": 21, "magnetic_order": "none"}, "notes_on_the_results": {"notes": ["ε∞ is 4.63 and ε₀ is 10.3, and 1/ε∞ − 1/ε₀, as a mean over directions, is 0.118. The longitudinal polar modes that screen most lie between 35 and 86 meV.", "Electrons, at the zone-boundary point k = (0.5, 0, 0.5): the conductivity mass is 0.70, and α uses ⟨√m⟩² = 0.74. Summed over the polar modes, α is 1.63, and with a mean phonon of 55 meV the length √(ħ/2mω) is 9.6 Å. The polaron is bound by 92.0 meV, and its mass is 0.98. With the band's anisotropy, the coupling adds to the polaron's mass, to first order, as α = 1.82 would in a round band. By direction and band, the masses run from about 0.38 to 1.2 or more, so one mass stands for them only roughly. Another valley at Γ, 0.13 eV further from the gap, is left out.", "Holes, at a point near k = (0.36, 0.29, 0.5): the conductivity mass is 3.4, and α uses ⟨√m⟩² = 4.4. Summed over the polar modes, α is 3.92, and with a mean phonon of 56 meV the length √(ħ/2mω) is 4.0 Å. The polaron is bound by 231 meV, and its mass is 12. With the band's anisotropy, the coupling adds to the polaron's mass, to first order, as α = 5.48 would in a round band. By direction and band, the masses run from about 1.4 to 31 or more, so one mass stands for them only roughly. So heavy a carrier, with so short a length, may really be a small polaron, which this model doesn't describe. The band is no ellipsoid, and by a rough estimate its warping could change the polaron's mass by over a fifth. Another valley at the zone-boundary point k = (0, 0, 1.5), 0.11 eV further from the gap, is left out. None of these numbers for the holes counts as a value, since in some directions their band turns back short of the energy at which its mass is fitted, so that the fitted masses jump from one direction to the next.", "Each band within 0.12 eV of an edge is calculated out to 0.4 Å⁻¹ from it, and interpolated smoothly between the calculated directions. The conductivity mass is from the carriers' mean squared speed in those bands, by Boltzmann's weights. Their kT is set to two fifths of the phonons' energy, so that a parabolic band's current would be carried at that energy.", "For the coupling and the range of masses, a band is taken as a parabola in each direction, which understates α and the polaron's mass where it flattens further out. Where it doesn't reach the phonons' energy, the parabola is fitted where it comes nearest to that, and is rough. In the coupling, a split-off band counts by its Boltzmann factor at 300 K, or is left out if it's over 0.04 eV away and flat in some direction. A polaron's mass is the conductivity mass times the factor that Feynman's whole solution gives for the ellipsoid that best fits its band."]}, "run_times": {"this_property": ["r²SCAN DFPT Γ-point phonons, permittivity and Born charges with their ground state (4 atoms, 256 k-points, 256-point k-mesh for the field's response in a reduced basis): 2.7 min on 4 vCPUs (Intel Xeon).", "r²SCAN single point with band energies, 14 runs (4 atoms, 196 k-points): from 2 s (bands at 3 k-points) to 7 s (bands at 15 k-points) on 4 vCPUs (Intel Xeon), summing to 52 s.", "Together these used 14 vCPU-minutes."]}}